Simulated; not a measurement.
{"formula": "FeRh12Pt3", "space_group": "P4/mmm", "property": "magnetic ground state among collinear orders", "method": {"name": "r²SCAN", "program": "dft", "known_error": "On metals of V to Ni other than oxides and halides in our tests, it told rightly whether a magnet has a net moment or is an antiferromagnet in 82 of 96, made strong magnets' net moments 14% too large on average, and gave moments to 13 of 22 that have no magnetic order. Its competing phases and elements may have used any of our builds. Put on one zero, their energies agreed within 0.13 meV per atom in nine of ten, but about one magnetic run in fifty ended in another state."}, "notes": ["The moments are spins alone, and a site's is that within a sphere whose radius is about 0.4 of its atom's shortest bond.", "A label such as Rh1 counts that element's sites, in the structure's order.", "The values with spin–orbit coupling rest on a further run, with no atom moved and the spins started along c. All the others leave it out.", "The polarisation is averaged over about 0.1 eV.", "Moments that are too large can reverse the polarisation's sign, as they do in iron.", "r²SCAN puts the magnetic metals Cr, Fe and Co too low in energy beside many of their compounds, so one that has been made can seem unstable, most of all where that element is among its competing phases.", "In our tests r²SCAN made most magnetic metals' net moments too large, a few by over half. A weak moment can be several times too large, and even a large one may not be real."], "caution": "Some of these results are doubtful; see the notes after them.", "structure": {"cell": {"a": 3.824, "c": 15.271}, "sites": [["Fe", "1a", 0, 0, 0], ["Rh", "1c", 0.5, 0.5, 0], ["Rh", "1d", 0.5, 0.5, 0.5], ["Rh", "2h", 0.5, 0.5, 0.2476], ["Rh", "4i", 0, 0.5, 0.1213], ["Rh", "4i", 0, 0.5, 0.3739], ["Pt", "1b", 0, 0, 0.5], ["Pt", "2g", 0, 0, 0.2494]], "relaxed_in": "r²SCAN", "starting_structure": "a calculated one from the Alexandria database"}, "values": {"magnetic_order": "ferromagnetic", "kind_of_order_is_decided_in_this_method": false, "net_moment_μB_per_formula_unit": 3.24, "magnetisation_T": 0.17, "site_moments_μB": {"Fe": 3.37, "Rh1": 0.3, "Rh2": -0.15, "Rh4": 0.18, "Rh5": -0.16, "Pt1": -0.06, "Pt2": -0.08}, "spin_polarisation_at_fermi_level_percent": 1, "with_spin_orbit": {"sizes_of_spin_moments_μB": {"Fe": 3.38, "Rh": {"from": 0.03, "to": 0.32}}, "net_spin_moment_μB_per_formula_unit": 4.59}, "without_it_on_the_same_k_points": {"sizes_of_spin_moments_μB": {"Fe": 3.38, "Rh": {"from": 0.04, "to": 0.33}}, "net_spin_moment_μB_per_formula_unit": 4.65}, "list_of_orders": [{"order": "parallel spins", "energy_meV_per_magnetic_atom": 0}, {"order": "spins opposed in half of the Fe–Fe pairs at 3.82 Å and none at 15.27 Å", "energy_meV_per_magnetic_atom": 1.3}, {"order": "spins opposed in none of the Fe–Fe pairs at 3.82 Å and all at 15.27 Å", "energy_meV_per_magnetic_atom": 5.9}, {"order": "spins opposed in half of the Fe–Fe pairs at 3.82 Å and half at 15.27 Å", "energy_meV_per_magnetic_atom": 10.9}, {"order": "spins opposed in all of the Fe–Fe pairs at 3.82 Å and all at 15.27 Å", "energy_meV_per_magnetic_atom": 84}]}, "ground_state": {"method": "r²SCAN", "program": "dft", "energy_above_hull_meV_per_atom": 35}, "notes_on_the_results": {"notes": ["By their coarse meshes of k-points, the list's energies can be several meV off.", "The magnetic order is undecided, since the lowest states are too close to rank with confidence. One of them has opposed spins and no net moment, and the values are for another.", "This is the lowest state found from nine collinear starts. The list's distances and energies, per Fe, are from rougher runs with fewer k-points, on the structure relaxed from parallel spins. With the two compared states relaxed and with the full k-points, the best other state lies 2.5 meV per Fe higher. The list leaves out further states, from +14.7 up."]}}